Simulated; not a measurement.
{"formula": "Eu2SiS4", "space_group": "P2_1/m", "property": "infrared spectrum", "method": {"name": "r²SCAN, from the harmonic vibrations at Γ and the Born charges, with those charges from Berry phases, and with the electronic permittivity in HSE06", "program": "dft", "known_error": "In our tests of r²SCAN on 200 measured infrared and Raman lines of 41 crystals, half of the frequencies were within 1.6% and nine in ten within 7%, soft ones worst, but no intensity was compared with a measurement; none of those tests was on a magnet."}, "notes": ["By symmetry, the optical modes are 13Ag + 8Bg, seen in Raman spectra alone; and 7Au + 11Bu, seen in infrared spectra alone.", "Only a few kinds of bond are examined in naming a mode's motion, so it may also stretch others.", "The lines are at their harmonic, transverse frequencies, and a negative one is imaginary. Stability away from Γ wasn't calculated. Intensities are areas, averaged over directions and for a mole of the formula as it's written. A relative one has the largest as 100, and is null where symmetry forbids the line. Brackets give the direction of the field that is absorbed. Only the main shares of the kinetic energy are given.", "The remaining notes are on the crystal's structure and ground state.", "r²SCAN can make the volume of a compound of divalent Eu 5% too small.", "r²SCAN puts europium's filled 4f states too high, so the real gap may be much wider than r²SCAN's.", "r²SCAN can choose the wrong magnetic order, or give one to a crystal that really has none."], "caution": "Some of these results are doubtful; see the notes after them.", "structure": {"cell": {"a": 6.547, "b": 6.584, "c": 8.09, "beta": 108.09}, "sites": [["Eu", "2e", 0.2175, 0.25, 0.0503], ["Eu", "2e", 0.2713, 0.25, 0.5693], ["Si", "2e", 0.7762, 0.25, 0.2012], ["S", "2e", 0.5821, 0.25, 0.3685], ["S", "2e", 0.6067, 0.25, 0.9317], ["S", "4f", 0.009, -0.0003, 0.7391]], "relaxed_in": "r²SCAN", "starting_structure": "a measured one from the Crystallography Open Database"}, "values": {"infrared_active_lines": 18, "strongest_line_cm-1": null}, "ground_state": {"method": "r²SCAN", "program": "dft", "energy_above_hull_meV_per_atom": 0, "magnetic_order": "ferromagnetic"}, "notes_on_the_results": {"notes": ["In our tests HSE06's electronic permittivity was 5% below the measured one in MnO, but 20 and 51% above it in two compounds of Eu. In r²SCAN the gap is only 0.28 eV, under the 0.3 eV that we ask of an infrared spectrum. So the spectrum's numbers are only as calculated, and the instability is unsure too. None but the number of lines counts as a value.", "The second strongest line, at 540 cm⁻¹, is 80% as strong as the strongest, so a small error could make them change places.", "The Born charges, as means over directions and each element's atoms, are 2.54 for Eu, 2.72 for Si and −1.95 for S. A line's dipole needn't follow from the mean Born charges, since their principal values run from 2.02 to 3.25 for Eu and from −3.06 to −1.55 for S.", "An imaginary frequency means that in r²SCAN the crystal would distort along that vibration. Moving the atoms along the vibration at 41i cm⁻¹ would lower the space group to P2_1."]}, "run_times": {"this_property": ["r²SCAN finite-difference Γ-point phonons with their ground state (14 atoms, 120 k-points, spin-polarised): 10 min on 16 vCPUs (AMD EPYC).", "r²SCAN single point with Berry-phase polarisation, 27 runs (14 atoms, 180 k-points, spin-polarised): 24 to 54 s each on 16 vCPUs (AMD EPYC), summing to 19 min.", "HSE06 single point (14 atoms, 24 k-points, spin-polarised): 45 s on 16 vCPUs (AMD EPYC).", "HSE06 DFPT permittivity and Born charges with their ground state (14 atoms, 24 k-points, further k-points of its own for the field's response, spin-polarised): 12 min on 32 vCPUs (AMD EPYC).", "Together these used 14 vCPU-hours."]}}